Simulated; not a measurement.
{"material": "amorphous Ge₄₀S₆₀", "nominal_atomic_percent": {"Ge": 40.0, "S": 60.0}, "how_its_cells_were_made": "A learned potential (a NEP) cooled 6 melts of about 100 atoms (starting temperature 1200 K) at 0.7 K/ps, under 0.3 GPa, and another, PET-MAD, annealed them. VASP, in r²SCAN+rVV10 without spin, then relaxed each glass's atoms and volume at 0 K. The melts were cooled under a load, which was chosen to bring six trial glasses near their measured densities. So fast a quench leaves more disorder than a real glass has, and the composition may really crystallise or unmix.", "cell": "Number 3 of 6. One cell's values scatter about the glass's.", "atoms_in_the_cell": {"Ge": 40, "S": 60}, "structure": {"method": "A learned potential's quench, last relaxed in r²SCAN+rVV10 by our DFT code.", "cubic_cell_side_angstrom": 13.69, "positions_angstrom": {"Ge": [[0.12, 10.49, 12.96], [5.91, 3.78, 3.05], [7.66, 8.41, 8.81], [5.33, 12.51, 10.21], [11.55, 11.22, 5.58], [1.98, 0.86, 6.19], [10.14, 12.83, 4.13], [5.07, 0.11, 0.91], [8.46, 11.46, 10.59], [4.6, 7.42, 8.2], [8.67, 11.89, 2.23], [1.94, 11.11, 10.47], [11.4, 13.48, 0.99], [10.67, 5.87, 13.44], [0.05, 0.36, 12.34], [7.92, 1.33, 10.6], [13.42, 12.01, 1.15], [3.75, 1.29, 4.23], [7.91, 7.91, 13.58], [6.03, 4.08, 12.42], [13.66, 3.45, 7.66], [2.44, 2.69, 1.19], [8.37, 2.23, 5.31], [8.65, 8.27, 11.21], [6.32, 6.04, 0.25], [0.23, 7.36, 3.5], [9.66, 5.45, 5.87], [3.06, 5.6, 13.18], [1.67, 8.23, 6.51], [8.99, 4.54, 11.21], [6.05, 4.54, 6.37], [4.37, 10.41, 6.61], [0.18, 7.25, 13.58], [13.03, 0.1, 7.44], [2.68, 1.16, 9.72], [5.24, 11.77, 3.29], [9.92, 8.63, 4.18], [12.58, 6.17, 7.43], [7.49, 9.69, 1.73], [13.09, 9.87, 4.04]], "S": [[13.55, 0.61, 5.37], [8.83, 0.09, 5.72], [13.49, 5.11, 9.17], [13.1, 4.69, 5.86], [11.67, 12.07, 7.69], [2.48, 4.99, 1.52], [9.81, 7.46, 0.95], [2.07, 2.9, 7.32], [2.19, 10.43, 6.11], [6.99, 1.99, 12.57], [13.16, 8.29, 7.03], [4.78, 5.17, 8.06], [4.93, 2.52, 1.45], [0.96, 1.91, 11.11], [1.22, 8.26, 1.54], [3.87, 3.9, 11.9], [6.79, 13.27, 2.62], [5.26, 10.04, 1.92], [9.96, 9.69, 6.13], [0.54, 11.61, 3.13], [7.98, 10.75, 8.59], [12.56, 8.69, 12.47], [7.75, 8.64, 3.68], [12.24, 1.9, 8.44], [3.41, 13.03, 11.27], [2.24, 7.14, 4.72], [10.37, 6.3, 7.8], [2.43, 7.71, 8.53], [4.56, 7.22, 13.28], [4.15, 11.4, 8.63], [6.97, 5.24, 10.7], [9.49, 13.45, 10.71], [1.45, 6.43, 11.94], [13.26, 12.07, 11.28], [7.9, 2.78, 3.21], [9.34, 2.89, 9.77], [2.24, 10.08, 12.57], [1.9, 2.3, 3.42], [3.5, 12.98, 2.63], [1.27, 13.48, 0.41], [7.52, 6.04, 5.67], [10.25, 3.31, 5.76], [11.06, 0.82, 2.95], [10.69, 6.51, 4.19], [9.42, 4.03, 13.35], [9.45, 12.64, 0.31], [4.54, 4.2, 4.75], [6.28, 0.59, 9.22], [10.37, 6.42, 11.17], [1.44, 13.27, 8.18], [6.53, 11.53, 11.79], [11.18, 9.76, 2.7], [12.67, 5.42, 0.51], [11.87, 1.32, 13.12], [5.35, 8.43, 6.35], [5.63, 11.85, 5.48], [6.83, 2.54, 6.88], [5.57, 8.33, 9.93], [6.36, 5.85, 2.45], [9.88, 10.12, 11.66]]}}, "density": {"method": "The volume that VASP's r²SCAN+rVV10 gave after the learned potential's quench.", "known_error": "It was about 4% under the measured density in 32 chalcogenide glasses and films.", "g_per_cm3": 3.13}, "thermal_conductivity": {"method": "Calculated by the harmonic theory of Allen and Feldman, in r²SCAN+rVV10 without spin, by our plane-wave PAW DFT code. That relaxed the cell's atoms again at its volume, to 0.003 eV/Å, and found its force constants by perturbation theory, at 300 eV and Γ. They were interpolated to 4×4×4 wavevectors, with the long-ranged forces of the Born charges. A mode's diffusivity sums its couplings to the others by the heat flux, and we gave that sum's delta function a Gaussian's standard deviation of 0.58 meV, which is four spacings of the lower half of the modes. The modes have Bose–Einstein statistics, and the structure is frozen at every temperature. Anharmonicity, the long free paths of sound waves, any electrons' heat and a film's interfaces are left out.", "known_error": "It usually reads low, and it failed its check on changes. For about 35 chalcogenide glasses and films at room temperature, it gave a median of about 0.75 of the measured value, and 0.6 to 1.15 for eight in ten. Most bulk selenides read about 0.7, as did Ge₂Sb₂Te₅, the best-measured film, while one laboratory's films and two Te-rich glasses mostly read high. It followed the changes among bulk Ge–Ga–Se glasses, but among like tellurides it did worse than assuming none. Other temperatures are unchecked, and many such glasses soften or crystallise below 600 K.", "at_300_k_w_per_m_k": 0.244, "along_x_y_and_z_at_300_k_w_per_m_k": [0.262, 0.28, 0.19], "by_temperature_w_per_m_k": {"100 K": 0.193, "150 K": 0.218, "200 K": 0.231, "250 K": 0.239, "300 K": 0.244, "400 K": 0.25, "500 K": 0.252, "600 K": 0.254}}, "dielectric_response": {"method": "Perturbation theory in r²SCAN+rVV10 by our DFT code, on one shifted k-point, with the ions' part from the harmonic modes at Γ. One soft mode can dominate that part in a cell.", "known_error": "These weren't checked against measurements, and defect levels in a quenched cell's gap can inflate them. In 99 chalcogenide cells the electronic constant was a median 6% above that of a method in VASP, and the static one 9%.", "electronic_dielectric_constant": 5.99, "static_dielectric_constant": 9.39, "mean_born_charges_e": {"Ge": 2.31, "S": -1.54}}, "run_times": ["r²SCAN+rVV10 relaxation, perturbation theory with a field and Allen–Feldman sums in our DFT code (100 atoms): 525 s on 16 vCPUs (AMD EPYC)."]}